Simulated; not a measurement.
{"formula": "La3RuPt", "space_group": "Pnma", "property": "electric field gradients and quadrupole couplings", "method": {"name": "r²SCAN", "program": "dft", "known_error": "These runs use's own PAW data, which differ from the ground state's."}, "notes": ["The gradients are for atoms at rest. Vzz is the tensor's principal value of largest size. A coupling is the size of eQVzz/h, for the isotope's tabulated quadrupole moment Q (Stone, IAEA, INDC(NDS)-0833, 2021). A site's number counts its element's sites in the structure's order.", "Spin–orbit coupling is left out, which can move the gradients at and beside Pt. In our tests it moved some heavy elements' by next to nothing, and Bi's in Bi₂Se₃ by over half.", "At La1, La2, La3 and Ru, a coarser mesh of k-points may change the gradient by up to a quarter, or by 0.04 × 10²¹ V/m² where it is small.", "We haven't compared a gradient at Pt with measurement, so the known error doesn't cover it."], "caution": "Some of these results are doubtful; see the notes after them.", "structure": {"cell": {"a": 7.701, "b": 4.873, "c": 14.341}, "sites": [["La", "4c", 0.0463, 0.25, 0.1511], ["La", "4c", 0.1873, 0.25, 0.517], ["La", "4c", 0.302, 0.25, 0.8099], ["Ru", "4c", 0.094, 0.25, 0.9405], ["Pt", "4c", 0.4391, 0.25, 0.1448]], "relaxed_in": "r²SCAN", "starting_structure": "a guess, made by putting other elements into another crystal's structure, and relaxing or resizing it with learned potentials"}, "values": {"sites": {"La1": {"Vzz_1e21_V_per_m2": -7.39, "asymmetry": 0.29, "isotope": "139La", "quadrupole_coupling_size_MHz": 36.8, "highest_NQR_line_MHz": 7.82}, "La2": {"Vzz_1e21_V_per_m2": -3.31, "asymmetry": 0.74, "isotope": "139La", "quadrupole_coupling_size_MHz": 16.5, "highest_NQR_line_MHz": 3.33}, "La3": {"Vzz_1e21_V_per_m2": 18.2, "asymmetry": 0.38, "isotope": "139La", "quadrupole_coupling_size_MHz": 90.5, "highest_NQR_line_MHz": 19.1}, "Ru": {"Vzz_1e21_V_per_m2": -9.34, "asymmetry": 0.92, "isotope": "101Ru", "quadrupole_coupling_size_MHz": 104, "highest_NQR_line_MHz": 27.8}, "Pt": {"Vzz_1e21_V_per_m2": -16.8, "asymmetry": 0.13, "Vzz_axis": "along b"}}}, "ground_state": {"method": "r²SCAN", "program": "dft", "energy_above_hull_meV_per_atom": 11, "magnetic_order": "none"}, "notes_on_the_results": {"notes": ["By Löwdin's projections in the DFT code, Pt's d orbitals hold 9.01 electrons, and dxy + dx²−y² − (dxz + dyz)/2 − dz² is −0.01, with z along the axis of Vzz. These counts move charge from anions to cations, so they compare only between sites with like neighbours, and to about 0.03 electron. A positive imbalance makes Vzz more positive, but uneven p orbitals, which aren't counted, often outweigh it.", "The gradient at Pt is what is left of large parts that cancel.", "Where the asymmetry is near 1, Vzz's sign and axis say little.", "The remaining notes are on the crystal's structure and ground state.", "Learned potentials relaxed some other structures of this formula and put them higher, and DFT didn't calculate them, so one may still be lower."]}, "run_times": {"this_property": ["r²SCAN single point with electric field gradients (20 atoms, 360 k-points): 5.5 min on 4 vCPUs (Intel Xeon).", "r²SCAN single point with electric field gradients on a coarser k-mesh as a check (20 atoms, 160 k-points): 82 s on 4 vCPUs (Intel Xeon).", "r²SCAN single point (20 atoms, 160 k-points): 54 s on 16 vCPUs (Intel Xeon).", "Together these used 42 vCPU-minutes."]}}